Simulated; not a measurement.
{"formula": "Ba2CaWN4", "space_group": "Fddd", "property": "Seebeck coefficient against doping and temperature", "of": {"carriers": "electrons"}, "method": {"name": "Boltzmann equation at a constant relaxation time, on HSE06's bands with spin–orbit coupling, as our own script fitted them to its levels and r²SCAN's", "program": "The DFT code and BoltzTraP2 26.3.1", "known_error": "In our only tests with gaps over 1 eV in r²SCAN, on three oxides and TiCoSb, whose gaps reach 2.2 eV, it fell short of all 14 measured coefficients, typically by a third. Our checks add no k-points between the lines that a note describes, so a value can occasionally be off by several times what they show, above all where many bands cross near an edge, as in a supercell."}, "notes": ["Each mass is that of one parabolic band with as many electrons and the same conductivity or Seebeck coefficient.", "The values without an axis are for grains of all orientations side by side.", "While one sign of carrier conducts, the coefficient depends on how the relaxation time changes with energy, and not on its length. The second set of values has scattering in proportion to the density of states, which in doped crystals missed measurements by more, nearly always falling short, and sometimes had the wrong sign.", "The highest power factor is sought among the dopings of 10¹⁷ to 10²¹ per cm³ that give the coefficient the carriers' own sign, and leave the Fermi level within 0.5 eV of the gap.", "Doping only moves the Fermi level in the static crystal's bands, which is crude at 10²¹ per cm³. Phonon drag and polarons are left out, and whether the crystal can be so doped or so heated isn't calculated.", "The remaining notes are on the crystal's structure and ground state.", "A real form can lie above another if it is made at high pressure or temperature. DFT can also misrank two forms, as r²SCAN puts rutile above anatase, and hcp Co above bcc.", "The gap in r²SCAN is typically 20 to 30% too narrow, by our tests."], "structure": {"origin_choice": 2, "cell": {"a": 10.842, "b": 11.998, "c": 17.967}, "sites": [["Ba", "16e", 0.3049, 0.125, 0.125], ["Ba", "16g", 0.125, 0.125, 0.5133], ["Ca", "16g", 0.125, 0.125, 0.2859], ["W", "16f", 0.125, 0.3825, 0.125], ["N", "32h", 0.0147, 0.0261, 0.3828], ["N", "32h", 0.1163, 0.2919, 0.2093]], "relaxed_in": "r²SCAN", "starting_structure": "a measured one from the Crystallography Open Database"}, "values": {"net_doping_per_cm3": [1e+18, 1e+19, 1e+20, 1e+21], "seebeck_coefficient_microvolt_per_K": {"300 K": [-569, -373, -193, -68], "600 K": [-675, -477, -283, -111], "900 K": [-722, -523, -326, -136]}, "seebeck_coefficient_with_scattering_by_density_of_states_microvolt_per_K": {"300 K": [-466, -273, -117, -23], "600 K": [-591, -394, -206, -63], "900 K": [-658, -460, -266, -100]}, "seebeck_coefficient_by_axis_microvolt_per_K": {"a": {"300 K": [-572, -376, -194, -64], "600 K": [-676, -478, -284, -113], "900 K": [-724, -526, -329, -142]}, "b": {"300 K": [-578, -382, -202, -79], "600 K": [-688, -490, -296, -119], "900 K": [-729, -531, -334, -140]}, "c": {"300 K": [-546, -351, -171, -34], "600 K": [-640, -442, -248, -77], "900 K": [-690, -492, -296, -113]}}, "conductivity_over_relaxation_time_1e18_per_ohm_m_s": {"300 K": [0.031, 0.31, 2.9, 22], "600 K": [0.025, 0.24, 2.4, 19], "900 K": [0.02, 0.2, 2.0, 17]}, "conductivity_over_relaxation_time_by_axis_1e18_per_ohm_m_s": {"a": {"300 K": [0.026, 0.26, 2.4, 19], "600 K": [0.021, 0.21, 2.0, 16], "900 K": [0.017, 0.17, 1.7, 14]}, "b": {"300 K": [0.044, 0.44, 4.2, 37], "600 K": [0.038, 0.38, 3.8, 33], "900 K": [0.033, 0.33, 3.2, 29]}, "c": {"300 K": [0.023, 0.23, 2.0, 10], "600 K": [0.015, 0.14, 1.4, 8.3], "900 K": [0.01, 0.1, 0.96, 6.8]}}, "fermi_level_above_the_conduction_band_bottom_eV": {"300 K": [-0.1, -0.04, 0.04, 0.16], "600 K": [-0.27, -0.15, -0.02, 0.14], "900 K": [-0.46, -0.29, -0.1, 0.11]}, "conductivity_mass_in_electron_masses": {"300 K": [0.91, 0.92, 0.97, 1.3], "600 K": [1.1, 1.2, 1.2, 1.5], "900 K": [1.4, 1.4, 1.4, 1.7]}, "seebeck_mass_in_electron_masses": {"300 K": [1.8, 1.8, 1.9, 2.3], "600 K": [2.0, 2.0, 2.1, 2.1], "900 K": [1.9, 1.9, 1.9, 1.8]}, "highest_power_factor_over_relaxation_time_1e10_W_per_m_K2_s": {"300 K": 12, "600 K": 27, "900 K": 34}, "doping_at_that_power_factor_per_cm3": {"300 K": 3e+20, "600 K": 5e+20, "900 K": 6e+20}, "seebeck_coefficient_at_that_power_factor_microvolt_per_K": {"300 K": -120, "600 K": -162, "900 K": -180}, "gap_of_these_bands_eV": 2.87}, "ground_state": {"method": "r²SCAN", "program": "dft", "energy_above_hull_meV_per_atom": 12, "magnetic_order": "none"}, "notes_on_the_results": {"notes": ["The bands are r²SCAN's, corrected by a fit to HSE06's own levels at 34 k-points. Near the edges the fit misses a point that is left out of it by about 4 meV, on average.", "The bands have a gap of 2.87 eV, against a gap of 2.29 eV in r²SCAN with spin–orbit coupling.", "Within 0.3 eV of their bottom, the conduction bands have minima at Γ (one valley), at a point near k = (0.83, 0, 0) (2 valleys, 0.02 eV higher), at the zone-boundary point k = (0, 0, 1) (one valley, 0.15 eV higher) and at a point near k = (0.35, 0.02, 0.02) (2 valleys, 0.21 eV higher). Here k is in the reciprocal axes of the conventional cell. Valleys with a barrier of under 15 meV between them count as one. Where two bands cross, the interpolation can make the crossing look like a valley.", "The sums count the calculated bands' states within 1.2 eV of the band edges, with BoltzTraP2's limit on the Fermi function's argument (fd._FD_XMAX) set to 60. For the second set, our script finds the mean squared velocity at each energy in bins of 0.005 meV, on up to eight randomly shifted k-meshes.", "BoltzTraP2 interpolated the bands from 334 k-points that symmetry leaves distinct, and misses further points near the edges by about 1 meV. The crystal's lattice planes lie up to 9.0 Å apart, so each k-point near a band edge was put on a line of 12 across the zone, at right angles to those planes. As a check, the sums were repeated with lines of half as many, and with a Fourier series that is smoother from one line to the next, each time with other random shifts. That changes the given tables of Seebeck coefficients and conductivities by 2% or less, with a coefficient's size taken as at least 86 μV/K and at most 500.", "The remaining notes are on the crystal's structure and ground state.", "The crystal lies 12 meV per atom above another structure of this formula, one built by analogy with a form of Ba₂CaMoN₄, in space group Pbca."]}, "run_times": {"this_property": ["r²SCAN+SOC single point with band energies, 7 runs (32 atoms, 3×3×3 k-mesh): from 19 s (bands at 4 k-points) to 96 s (bands at 51 k-points) on 16 vCPUs (AMD EPYC), summing to 6.2 min.", "Gaussian-process model of a hybrid's correction to the bands, 3 runs: 1 to 2 s each on 4 vCPUs, summing to 5 s.", "HSE06+SOC single point with band energies, 5 runs (32 atoms, 9 k-points, bands at 6 k-points, light settings): 1.7 to 3.0 min each on 32 vCPUs (AMD EPYC), summing to 11 min.", "r²SCAN+SOC single point with band energies, 4 runs (32 atoms, 3×3×3 k-mesh): from 84 s to 7.5 min (both of those: bands at 47 k-points) on 16 vCPUs (Intel Xeon), summing to 17 min.", "BoltzTraP2, band interpolation and Boltzmann transport, 3 runs (32 atoms): from 14 s (20 bands, 233 irreducible k-points) to 16 s (21 bands, 334 irreducible k-points) on 4 vCPUs (Intel Xeon), summing to 44 s.", "BoltzTraP2, band interpolation and search for valleys (32 atoms, 21 bands, 153 irreducible k-points): 2 s on 4 vCPUs (Intel Xeon).", "Together these used 12 vCPU-hours."]}}